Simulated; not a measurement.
{"material": "amorphous SiO₂ on GaAs", "family": "amorphous insulators on silicon, germanium and other cubic channels", "design": {"channel": "GaAs", "host": "Si", "guest": null, "share": 0.3, "nitrogen": 0}, "what": "one periodic stack of amorphous SiO₂ and GaAs(001), with two interfaces", "formula": "Ga48As40O110Si49", "method": "A stack is periodic, with two abrupt interfaces on GaAs(001), and has no native oxide, interlayer, hydrogen or fixed charge. Both of the channel's faces end in Ga. The insulator has just enough extra anions to take the electrons of the faces' cut bonds. The insulator was melted and quenched between the faces by the learned potential PET-MAD, with every mass set to 25 u, under restraints that keep the channel whole, its back bonds free of anions, the anions apart and the film unpolarised. Then r²SCAN relaxed it for up to about eight steps at one k-point, with the channel's inner planes held, and lined up the two sides by the potentials at their atoms. The insulator's edges are medians over 6 cells of the glass alone, which PET-MAD quenched and r²SCAN relaxed. They are from PBE0 with 1/ε∞ of exact exchange, in one snapshot of PET-MAD's zero-point and 300 K vibrations. The channel's edges are HSE06's at r²SCAN's lattice, with the valence edge raised as spin–orbit coupling raises r²SCAN's. The code is our DFT code, but for the channel's lattice and spin–orbit shift and the glass's ε∞, which are VASP's.", "check_against_measurements": {"summary": "This method failed its check, against internal photoemission from one group on 12 channels and photoemission from seven groups on silicon. Between channels, a change in the insulator's conduction edge over the channel's valence edge was 0.68 eV off (root mean square), where 0.5 was allowed and predicting no change gives 0.70. A change of insulator was 0.69 eV off for electrons, against 0.64, and 0.87 for holes, against 0.92. Without silica, both were about twice as far off as predicting no change. Against internal photoemission, the conduction edges of insulators other than silica lay 0.5 eV too low on silicon, on average, and 0.5 eV too high on germanium. Barriers for holes were 0.7 eV too high on average, and Al₂O₃'s and HfO₂'s on silicon 0.9 to 2.3 eV too high. Nine of the alloy channels weren't compared, SiGe among them. The channel's gap, which the barrier for electrons subtracts, is unchecked, as are the density, the permittivity and the bonds.", "properties": {}}, "caveats": ["The potential feels no long-range field, and it sets where the ions near the interface end up, and so the interface's dipole. Melting eight pairs again in r²SCAN moved their mean barriers by up to 0.7 eV, and the standard errors leave that out.", "A stack has a gap if r²SCAN gives it over 0.3 eV at its one k-point. The others are averaged in, and the mean is unsound if they are the majority.", "By our own rule, a cell is partly crystallised if its cations' strongest Bragg peak is over half a perfect crystal's. Glassy ones have 0.15 to 0.4 of it, and some lie between.", "The hybrid's gaps of these glasses can miss those of real films by about 2 eV either way. Silica's is 9.9 eV against a measured 8.9 (Afanas'ev and Stesmans, 2000)."], "this_stack": {"electron_barrier_ev": 3.277, "hole_barrier_ev": 5.322, "r2scan_gap_at_one_k_point_ev": 1.603}, "mean_of_all_stacks": {"electron_barrier_ev": 3.263, "hole_barrier_ev": 5.335, "percent_with_a_gap": 100.0}, "partly_crystallised": false, "strongest_bragg_peak_of_the_cations": 0.202, "mean_atom_of_the_channel_faces": {"bonds_to_insulator_anions": 1.812, "bonds_to_insulator_cations": 0.125, "bonds_along_the_face": 0.0, "share_with_under_four_bonds": 0.188}, "largest_force_left_ev_angstrom": 0.062, "quench_ps": 13.8, "structure_from_learned_potential": {"lattice_angstrom": [[11.336, 0.0, 0.0], [0.0, 11.336, 0.0], [0.0, 0.0, 33.11]], "sites_fractional": [["Ga", 0.0319, 0.0469, 0.4276], ["Ga", 0.2546, 0.2369, 0.4301], ["Ga", 0.0146, 0.4981, 0.4324], ["Ga", 0.2767, 0.7862, 0.4266], ["Ga", 0.5061, 0.9964, 0.43], ["Ga", 0.7838, 0.2669, 0.4332], ["Ga", 0.4978, 0.5232, 0.422], ["Ga", 0.7269, 0.7473, 0.4327], ["As", 0.1413, 0.3816, 0.3872], ["As", 0.3874, 0.1267, 0.3859], ["As", 0.1294, 0.8894, 0.3863], ["As", 0.3746, 0.643, 0.3809], ["As", 0.6315, 0.378, 0.3907], ["As", 0.88, 0.1346, 0.3852], ["As", 0.6264, 0.8752, 0.3843], ["As", 0.8796, 0.6317, 0.3928], ["Ga", 0.0079, 0.2596, 0.3435], ["Ga", 0.2573, 0.0048, 0.3427], ["Ga", 0.0028, 0.7542, 0.3456], ["Ga", 0.2519, 0.5049, 0.3418], ["Ga", 0.5073, 0.254, 0.344], ["Ga", 0.7532, 0.0041, 0.3433], ["Ga", 0.5065, 0.7567, 0.3398], ["Ga", 0.7563, 0.505, 0.3459], ["As", 0.125, 0.125, 0.2996], ["As", 0.375, 0.375, 0.2996], ["As", 0.125, 0.625, 0.2996], ["As", 0.375, 0.875, 0.2996], ["As", 0.625, 0.125, 0.2996], ["As", 0.875, 0.375, 0.2996], ["As", 0.625, 0.625, 0.2996], ["As", 0.875, 0.875, 0.2996], ["Ga", 0.0, 0.0, 0.2568], ["Ga", 0.25, 0.25, 0.2568], ["Ga", 0.0, 0.5, 0.2568], ["Ga", 0.25, 0.75, 0.2568], ["Ga", 0.5, 0.0, 0.2568], ["Ga", 0.75, 0.25, 0.2568], ["Ga", 0.5, 0.5, 0.2568], ["Ga", 0.75, 0.75, 0.2568], ["As", 0.125, 0.375, 0.214], ["As", 0.375, 0.125, 0.214], ["As", 0.125, 0.875, 0.214], ["As", 0.375, 0.625, 0.214], ["As", 0.625, 0.375, 0.214], ["As", 0.875, 0.125, 0.214], ["As", 0.625, 0.875, 0.214], ["As", 0.875, 0.625, 0.214], ["Ga", 0.0, 0.25, 0.1712], ["Ga", 0.25, 0.0, 0.1712], ["Ga", 0.0, 0.75, 0.1712], ["Ga", 0.25, 0.5, 0.1712], ["Ga", 0.5, 0.25, 0.1712], ["Ga", 0.75, 0.0, 0.1712], ["Ga", 0.5, 0.75, 0.1712], ["Ga", 0.75, 0.5, 0.1712], ["As", 0.125, 0.125, 0.1284], ["As", 0.375, 0.375, 0.1284], ["As", 0.125, 0.625, 0.1284], ["As", 0.375, 0.875, 0.1284], ["As", 0.625, 0.125, 0.1284], ["As", 0.875, 0.375, 0.1284], ["As", 0.625, 0.625, 0.1284], ["As", 0.875, 0.875, 0.1284], ["Ga", 0.9992, 0.0056, 0.084], ["Ga", 0.2508, 0.2474, 0.0834], ["Ga", 0.0002, 0.5006, 0.088], ["Ga", 0.2548, 0.749, 0.086], ["Ga", 0.4957, 0.0075, 0.0836], ["Ga", 0.7523, 0.2391, 0.0848], ["Ga", 0.4986, 0.4989, 0.0841], ["Ga", 0.7478, 0.7493, 0.0879], ["As", 0.1174, 0.3765, 0.0443], ["As", 0.3682, 0.124, 0.0369], ["As", 0.1315, 0.8797, 0.0464], ["As", 0.3806, 0.6312, 0.0413], ["As", 0.6234, 0.3628, 0.046], ["As", 0.8762, 0.1244, 0.0372], ["As", 0.6256, 0.8734, 0.0475], ["As", 0.8686, 0.6208, 0.0481], ["Ga", 0.9495, 0.3127, 0.0005], ["Ga", 0.2712, 0.9593, 0.9948], ["Ga", 0.0016, 0.7469, 0.0118], ["Ga", 0.203, 0.5465, 0.0111], ["Ga", 0.4839, 0.2741, 0.9979], ["Ga", 0.764, 0.9652, 0.0014], ["Ga", 0.5047, 0.7711, 0.9975], ["Ga", 0.7856, 0.4535, 0.0094], ["O", 0.1369, 0.1473, 0.4486], ["O", 0.0383, 0.4463, 0.7299], ["O", 0.4068, 0.415, 0.9844], ["Si", 0.7021, 0.6192, 0.9417], ["O", 0.4399, 0.2808, 0.8144], ["O", 0.4732, 0.8613, 0.7473], ["O", 0.3631, 0.399, 0.7104], ["O", 0.9232, 0.9717, 0.6761], ["Si", 0.0325, 0.9019, 0.5007], ["O", 0.5194, 0.0827, 0.68], ["O", 0.9589, 0.1922, 0.6578], ["O", 0.2835, 0.4269, 0.8356], ["O", 0.4888, 0.4176, 0.5909], ["O", 0.5992, 0.7445, 0.6937], ["Si", 0.9224, 0.6763, 0.7367], ["O", 0.6406, 0.4893, 0.5059], ["Si", 0.1952, 0.9662, 0.7282], ["Si", 0.8014, 0.6751, 0.5953], ["O", 0.7112, 0.0847, 0.8915], ["Si", 0.7295, 0.2086, 0.8698], ["O", 0.8866, 0.8551, 0.9822], ["O", 0.2865, 0.0514, 0.7036], ["Si", 0.1043, 0.3323, 0.9198], ["Si", 0.2257, 0.68, 0.5866], ["Si", 0.8742, 0.077, 0.6483], ["O", 0.8387, 0.3867, 0.6931], ["O", 0.4282, 0.7137, 0.8862], ["O", 0.1425, 0.6148, 0.6206], ["Si", 0.3107, 0.9485, 0.5001], ["O", 0.8158, 0.8103, 0.5816], ["O", 0.7268, 0.5895, 0.5664], ["O", 0.171, 0.9369, 0.4984], ["O", 0.7235, 0.5132, 0.8263], ["O", 0.7987, 0.8787, 0.9043], ["Si", 0.6811, 0.9582, 0.9105], ["Si", 0.3693, 0.5169, 0.7384], ["O", 0.3645, 0.2241, 0.6562], ["Si", 0.3729, 0.8616, 0.6255], ["O", 0.1568, 0.6742, 0.5445], ["O", 0.3578, 0.852, 0.5323], ["Si", 0.6162, 0.1737, 0.6607], ["O", 0.4176, 0.8532, 0.8251], ["Si", 0.1297, 0.1311, 0.8587], ["O", 0.9959, 0.3062, 0.9488], ["O", 0.3208, 0.5766, 0.9334], ["O", 0.371, 0.9136, 0.4551], ["O", 0.6882, 0.349, 0.5668], ["O", 0.6049, 0.6439, 0.4499], ["O", 0.7091, 0.496, 0.9649], ["O", 0.3131, 0.4481, 0.6381], ["O", 0.2454, 0.1426, 0.83], ["Si", 0.0409, 0.5288, 0.6053], ["O", 0.7418, 0.829, 0.4791], ["O", 0.8524, 0.2837, 0.8784], ["O", 0.9193, 0.3753, 0.4518], ["Si", 0.3426, 0.4354, 0.9415], ["O", 0.2382, 0.54, 0.7534], ["O", 0.8387, 0.5908, 0.7642], ["O", 0.6648, 0.976, 0.9585], ["O", 0.5216, 0.6832, 0.5287], ["Si", 0.1027, 0.5349, 0.7631], ["O", 0.9058, 0.8169, 0.7314], ["O", 0.0192, 0.2744, 0.5213], ["O", 0.0177, 0.1839, 0.8324], ["Si", 0.4671, 0.77, 0.7097], ["Si", 0.9973, 0.9144, 0.712], ["O", 0.9243, 0.6105, 0.6919], ["O", 0.7049, 0.3995, 0.7565], ["O", 0.2531, 0.8062, 0.607], ["Si", 0.128, 0.6668, 0.4957], ["Si", 0.3799, 0.0862, 0.6678], ["O", 0.6519, 0.5205, 0.6924], ["O", 0.1022, 0.6442, 0.9871], ["O", 0.3552, 0.2763, 0.4715], ["Si", 0.1661, 0.4961, 0.8494], ["O", 0.5048, 0.5964, 0.6398], ["Si", 0.3883, 0.1548, 0.8293], ["Si", 0.4156, 0.5174, 0.6129], ["O", 0.3581, 0.0041, 0.6286], ["O", 0.0175, 0.8273, 0.9194], ["O", 0.9923, 0.9211, 0.5473], ["Si", 0.7012, 0.3964, 0.7078], ["Si", 0.9025, 0.3274, 0.4989], ["Si", 0.5476, 0.5908, 0.4928], ["O", 0.4348, 0.143, 0.876], ["O", 0.3909, 0.8228, 0.6725], ["O", 0.2371, 0.806, 0.9101], ["O", 0.2089, 0.6236, 0.8655], ["O", 0.4068, 0.3604, 0.9064], ["O", 0.4139, 0.6407, 0.7207], ["Si", 0.862, 0.9399, 0.5654], ["O", 0.58, 0.9051, 0.5315], ["Si", 0.5073, 0.7984, 0.8582], ["Si", 0.6228, 0.6325, 0.6643], ["O", 0.9572, 0.9783, 0.4698], ["Si", 0.7298, 0.4656, 0.5423], ["O", 0.3888, 0.8639, 0.9802], ["O", 0.0516, 0.6658, 0.7564], ["Si", 0.8845, 0.8081, 0.934], ["Si", 0.6825, 0.9436, 0.4997], ["Si", 0.4185, 0.4204, 0.8199], ["Si", 0.6195, 0.5756, 0.8514], ["Si", 0.5575, 0.2995, 0.5775], ["O", 0.0888, 0.4296, 0.8836], ["Si", 0.3997, 0.925, 0.7837], ["O", 0.8375, 0.6741, 0.9381], ["O", 0.0871, 0.4453, 0.5699], ["O", 0.0958, 0.2433, 0.5985], ["O", 0.7342, 0.6718, 0.6381], ["O", 0.4364, 0.0589, 0.7963], ["Si", 0.8956, 0.2595, 0.8311], ["O", 0.6186, 0.0326, 0.4679], ["Si", 0.3029, 0.3437, 0.6706], ["O", 0.1684, 0.9857, 0.9536], ["Si", 0.9513, 0.4708, 0.692], ["O", 0.7773, 0.9982, 0.5319], ["Si", 0.4873, 0.8115, 0.5471], ["O", 0.482, 0.8195, 0.5967], ["O", 0.1484, 0.2124, 0.8983], ["O", 0.7707, 0.1863, 0.8222], ["O", 0.5036, 0.4932, 0.8495], ["O", 0.5182, 0.2032, 0.95], ["Si", 0.358, 0.2223, 0.516], ["O", 0.446, 0.4829, 0.777], ["O", 0.5974, 0.7095, 0.8349], ["O", 0.9252, 0.6046, 0.6], ["O", 0.1653, 0.3, 0.6753], ["O", 0.2096, 0.384, 0.9487], ["O", 0.8931, 0.3754, 0.8016], ["O", 0.7432, 0.1106, 0.6623], ["O", 0.862, 0.4367, 0.5276], ["O", 0.1186, 0.9955, 0.8753], ["O", 0.0833, 0.5035, 0.8098], ["O", 0.0096, 0.4291, 0.6453], ["O", 0.3471, 0.079, 0.5142], ["O", 0.0794, 0.541, 0.4806], ["Si", 0.1368, 0.9073, 0.9144], ["O", 0.6147, 0.7109, 0.9637], ["O", 0.0222, 0.7625, 0.4895], ["O", 0.1304, 0.8631, 0.6999], ["Si", 0.1157, 0.3104, 0.5549], ["O", 0.2487, 0.2816, 0.5423], ["O", 0.6154, 0.2863, 0.8814], ["Si", 0.0608, 0.2788, 0.6433], ["O", 0.8744, 0.0332, 0.6025], ["O", 0.2631, 0.9215, 0.7682], ["Si", 0.792, 0.4697, 0.7872], ["O", 0.5794, 0.209, 0.615], ["O", 0.6582, 0.5877, 0.8972], ["O", 0.3463, 0.6042, 0.5829], ["O", 0.4374, 0.5221, 0.4736], ["Si", 0.4947, 0.2456, 0.9045], ["O", 0.6253, 0.2898, 0.6896], ["O", 0.7961, 0.2372, 0.4879], ["O", 0.2442, 0.7057, 0.4717], ["O", 0.5737, 0.8967, 0.8855], ["O", 0.0615, 0.0166, 0.7408], ["Si", 0.2958, 0.6811, 0.8993], ["O", 0.4803, 0.2439, 0.5414]]}, "structure_after_r2scan": {"lattice_angstrom": [[11.336, 0.0, 0.0], [0.0, 11.336, 0.0], [0.0, 0.0, 33.11]], "sites_fractional": [["Ga", 0.0257, 0.0406, 0.4258], ["Ga", 0.249, 0.2325, 0.4289], ["Ga", 0.0063, 0.4902, 0.4297], ["Ga", 0.2705, 0.7786, 0.4252], ["Ga", 0.4987, 0.9902, 0.4294], ["Ga", 0.7763, 0.2599, 0.4291], ["Ga", 0.495, 0.519, 0.4182], ["Ga", 0.7219, 0.7413, 0.4323], ["As", 0.1387, 0.3782, 0.3864], ["As", 0.3844, 0.1237, 0.3856], ["As", 0.1256, 0.8849, 0.3855], ["As", 0.3713, 0.6413, 0.3791], ["As", 0.6285, 0.3747, 0.3886], ["As", 0.8769, 0.1299, 0.3828], ["As", 0.6233, 0.872, 0.3841], ["As", 0.8752, 0.629, 0.3922], ["Ga", 0.0063, 0.2574, 0.3428], ["Ga", 0.2545, 0.002, 0.3426], ["Ga", 0.0001, 0.7514, 0.3451], ["Ga", 0.2496, 0.5023, 0.3412], ["Ga", 0.5043, 0.2511, 0.3433], ["Ga", 0.75, 0.0004, 0.3427], ["Ga", 0.505, 0.7552, 0.3392], ["Ga", 0.7547, 0.5038, 0.345], ["As", 0.125, 0.125, 0.2996], ["As", 0.375, 0.375, 0.2996], ["As", 0.125, 0.625, 0.2996], ["As", 0.375, 0.875, 0.2996], ["As", 0.625, 0.125, 0.2996], ["As", 0.875, 0.375, 0.2996], ["As", 0.625, 0.625, 0.2996], ["As", 0.875, 0.875, 0.2996], ["Ga", 0.0, 0.0, 0.2568], ["Ga", 0.25, 0.25, 0.2568], ["Ga", 0.0, 0.5, 0.2568], ["Ga", 0.25, 0.75, 0.2568], ["Ga", 0.5, 0.0, 0.2568], ["Ga", 0.75, 0.25, 0.2568], ["Ga", 0.5, 0.5, 0.2568], ["Ga", 0.75, 0.75, 0.2568], ["As", 0.125, 0.375, 0.214], ["As", 0.375, 0.125, 0.214], ["As", 0.125, 0.875, 0.214], ["As", 0.375, 0.625, 0.214], ["As", 0.625, 0.375, 0.214], ["As", 0.875, 0.125, 0.214], ["As", 0.625, 0.875, 0.214], ["As", 0.875, 0.625, 0.214], ["Ga", 0.0, 0.25, 0.1712], ["Ga", 0.25, 0.0, 0.1712], ["Ga", 0.0, 0.75, 0.1712], ["Ga", 0.25, 0.5, 0.1712], ["Ga", 0.5, 0.25, 0.1712], ["Ga", 0.75, 0.0, 0.1712], ["Ga", 0.5, 0.75, 0.1712], ["Ga", 0.75, 0.5, 0.1712], ["As", 0.125, 0.125, 0.1284], ["As", 0.375, 0.375, 0.1284], ["As", 0.125, 0.625, 0.1284], ["As", 0.375, 0.875, 0.1284], ["As", 0.625, 0.125, 0.1284], ["As", 0.875, 0.375, 0.1284], ["As", 0.625, 0.625, 0.1284], ["As", 0.875, 0.875, 0.1284], ["Ga", 0.0011, 0.0029, 0.0842], ["Ga", 0.2537, 0.2443, 0.0833], ["Ga", 0.0003, 0.4977, 0.0874], ["Ga", 0.2528, 0.7501, 0.0859], ["Ga", 0.4958, 0.0061, 0.0835], ["Ga", 0.7534, 0.243, 0.085], ["Ga", 0.4953, 0.4998, 0.0855], ["Ga", 0.7472, 0.7513, 0.0886], ["As", 0.1261, 0.3812, 0.0418], ["As", 0.3659, 0.1161, 0.0351], ["As", 0.1308, 0.8778, 0.0437], ["As", 0.3806, 0.6319, 0.0412], ["As", 0.6131, 0.3581, 0.0451], ["As", 0.8711, 0.1169, 0.035], ["As", 0.6247, 0.8703, 0.0458], ["As", 0.8715, 0.6255, 0.0474], ["Ga", 0.9954, 0.2625, 0.0005], ["Ga", 0.2735, 0.9457, 0.9909], ["Ga", 0.0031, 0.7465, 0.0072], ["Ga", 0.2091, 0.555, 0.0067], ["Ga", 0.4779, 0.2625, 0.9955], ["Ga", 0.76, 0.952, 0.9973], ["Ga", 0.5063, 0.7622, 0.9961], ["Ga", 0.7383, 0.4956, 0.0141], ["O", 0.1301, 0.1425, 0.4461], ["O", 0.0162, 0.4267, 0.7276], ["O", 0.4029, 0.4035, 0.9818], ["Si", 0.7051, 0.5993, 0.9387], ["O", 0.4336, 0.2626, 0.8094], ["O", 0.4616, 0.8491, 0.744], ["O", 0.3638, 0.3924, 0.6998], ["O", 0.9059, 0.9608, 0.6785], ["Si", 0.0189, 0.8899, 0.4971], ["O", 0.5065, 0.0665, 0.6763], ["O", 0.9475, 0.1773, 0.6562], ["O", 0.2779, 0.4115, 0.8301], ["O", 0.4859, 0.4178, 0.5851], ["O", 0.5798, 0.7223, 0.6916], ["Si", 0.9193, 0.6611, 0.7357], ["O", 0.6228, 0.4736, 0.5026], ["Si", 0.1855, 0.9529, 0.7274], ["Si", 0.7836, 0.6576, 0.5934], ["O", 0.6913, 0.0735, 0.888], ["Si", 0.7209, 0.1954, 0.8667], ["O", 0.8825, 0.8456, 0.9766], ["O", 0.276, 0.0365, 0.7019], ["Si", 0.0993, 0.3155, 0.9168], ["Si", 0.2081, 0.668, 0.5834], ["Si", 0.8633, 0.0612, 0.6476], ["O", 0.8185, 0.3761, 0.6879], ["O", 0.4228, 0.6917, 0.8836], ["O", 0.1272, 0.6014, 0.6177], ["Si", 0.2977, 0.9386, 0.4982], ["O", 0.8004, 0.7941, 0.5814], ["O", 0.7153, 0.577, 0.5614], ["O", 0.1579, 0.9257, 0.4953], ["O", 0.7248, 0.4958, 0.8273], ["O", 0.8, 0.8793, 0.8986], ["Si", 0.6743, 0.9444, 0.9065], ["Si", 0.3583, 0.4974, 0.7331], ["O", 0.3482, 0.2053, 0.652], ["Si", 0.3573, 0.8461, 0.6231], ["O", 0.1378, 0.6664, 0.5416], ["O", 0.3437, 0.8403, 0.53], ["Si", 0.6039, 0.1611, 0.6598], ["O", 0.4139, 0.8289, 0.8218], ["Si", 0.1233, 0.1138, 0.8554], ["O", 0.9912, 0.2943, 0.9477], ["O", 0.3087, 0.5616, 0.9324], ["O", 0.3612, 0.9066, 0.4536], ["O", 0.6787, 0.3339, 0.5626], ["O", 0.5994, 0.6362, 0.4482], ["O", 0.7443, 0.4786, 0.961], ["O", 0.2951, 0.422, 0.6278], ["O", 0.239, 0.1301, 0.8269], ["Si", 0.025, 0.5151, 0.6032], ["O", 0.7352, 0.8209, 0.4793], ["O", 0.8472, 0.2637, 0.876], ["O", 0.9116, 0.3647, 0.4477], ["Si", 0.3368, 0.4203, 0.9394], ["O", 0.2251, 0.4921, 0.7477], ["O", 0.8395, 0.578, 0.7654], ["O", 0.6583, 0.9536, 0.9546], ["O", 0.5074, 0.6707, 0.5261], ["Si", 0.0927, 0.5105, 0.7594], ["O", 0.9015, 0.8018, 0.7327], ["O", 0.0065, 0.2633, 0.5183], ["O", 0.0108, 0.1641, 0.8287], ["Si", 0.4493, 0.7545, 0.7076], ["Si", 0.9867, 0.9031, 0.7127], ["O", 0.9083, 0.5976, 0.6905], ["O", 0.7011, 0.3925, 0.7555], ["O", 0.237, 0.7929, 0.6043], ["Si", 0.1151, 0.6565, 0.4925], ["Si", 0.3666, 0.0697, 0.6651], ["O", 0.624, 0.497, 0.69], ["O", 0.1009, 0.6428, 0.9818], ["O", 0.3485, 0.2666, 0.4712], ["Si", 0.1615, 0.4793, 0.8459], ["O", 0.4765, 0.5812, 0.6388], ["Si", 0.382, 0.1399, 0.827], ["Si", 0.3978, 0.504, 0.6077], ["O", 0.3424, 0.9883, 0.6259], ["O", 0.0147, 0.8139, 0.9146], ["O", 0.9769, 0.9003, 0.5439], ["Si", 0.6859, 0.3808, 0.7073], ["Si", 0.892, 0.3167, 0.4948], ["Si", 0.5351, 0.5803, 0.4898], ["O", 0.4284, 0.1336, 0.8737], ["O", 0.3755, 0.8078, 0.67], ["O", 0.2343, 0.7907, 0.9063], ["O", 0.2054, 0.6054, 0.8628], ["O", 0.4032, 0.3522, 0.9031], ["O", 0.3865, 0.6313, 0.7205], ["Si", 0.8509, 0.922, 0.5649], ["O", 0.5656, 0.8921, 0.5296], ["Si", 0.5023, 0.7769, 0.8558], ["Si", 0.5992, 0.6105, 0.6621], ["O", 0.946, 0.9715, 0.4671], ["Si", 0.7163, 0.452, 0.5379], ["O", 0.3923, 0.8526, 0.9747], ["O", 0.0541, 0.6446, 0.7501], ["Si", 0.8804, 0.8015, 0.9283], ["Si", 0.6718, 0.9337, 0.4998], ["Si", 0.4126, 0.4026, 0.8142], ["Si", 0.6148, 0.5547, 0.8504], ["Si", 0.5472, 0.2919, 0.5757], ["O", 0.0853, 0.4105, 0.88], ["Si", 0.3914, 0.9071, 0.7821], ["O", 0.8281, 0.6696, 0.9283], ["O", 0.0697, 0.4338, 0.5671], ["O", 0.0787, 0.2315, 0.5959], ["O", 0.7101, 0.6438, 0.6346], ["O", 0.4295, 0.0394, 0.7956], ["Si", 0.8896, 0.2408, 0.8286], ["O", 0.61, 0.0237, 0.4679], ["Si", 0.2909, 0.3285, 0.6643], ["O", 0.1675, 0.9712, 0.9496], ["Si", 0.9327, 0.4573, 0.6895], ["O", 0.7633, 0.9864, 0.5336], ["Si", 0.4728, 0.7984, 0.5448], ["O", 0.4664, 0.804, 0.5944], ["O", 0.1362, 0.1932, 0.8955], ["O", 0.7634, 0.1712, 0.8193], ["O", 0.4994, 0.4755, 0.8429], ["O", 0.5168, 0.1956, 0.947], ["Si", 0.3453, 0.2114, 0.5154], ["O", 0.4391, 0.4602, 0.7703], ["O", 0.5964, 0.6892, 0.834], ["O", 0.908, 0.5891, 0.5993], ["O", 0.1535, 0.2888, 0.6722], ["O", 0.2072, 0.3609, 0.945], ["O", 0.8896, 0.3576, 0.7997], ["O", 0.7299, 0.097, 0.6572], ["O", 0.8483, 0.4273, 0.5223], ["O", 0.1166, 0.9775, 0.8708], ["O", 0.0759, 0.4912, 0.807], ["O", 0.9947, 0.4156, 0.6432], ["O", 0.3322, 0.0686, 0.5131], ["O", 0.068, 0.529, 0.4787], ["Si", 0.1349, 0.8925, 0.9107], ["O", 0.6197, 0.6751, 0.9684], ["O", 0.0104, 0.7521, 0.4837], ["O", 0.1184, 0.8529, 0.6984], ["Si", 0.1008, 0.2991, 0.5526], ["O", 0.2342, 0.2715, 0.5405], ["O", 0.6092, 0.2778, 0.8771], ["Si", 0.047, 0.2656, 0.6412], ["O", 0.8737, 0.0108, 0.6027], ["O", 0.2542, 0.9059, 0.767], ["Si", 0.7906, 0.4561, 0.7871], ["O", 0.5667, 0.2115, 0.6158], ["O", 0.64, 0.5614, 0.8978], ["O", 0.3284, 0.5922, 0.5782], ["O", 0.4252, 0.517, 0.4684], ["Si", 0.4905, 0.2367, 0.9017], ["O", 0.6149, 0.2661, 0.693], ["O", 0.7866, 0.2263, 0.4836], ["O", 0.2323, 0.6935, 0.4687], ["O", 0.5693, 0.8761, 0.8825], ["O", 0.0533, 0.0045, 0.741], ["Si", 0.2895, 0.6637, 0.8971], ["O", 0.4656, 0.2301, 0.5422]]}, "definitions": "The barrier for holes is the channel's valence edge less the insulator's, and that for electrons is the insulator's conduction edge less the channel's. By our own rule, the glass's valence edge passes over one filled level for every 20 anions, which in oxides usually puts it 0.2 to 0.7 eV under the highest, and with nitrogen can put it further. Its conduction edge passes over up to as many empty levels that are spread over fewer than ten atoms.", "run_times": ["r²SCAN and HSE06 on the channel's crystal in our DFT code (8 atoms): 46 s on 16 vCPUs (Intel Xeon).", "melt, quench and vibrations of the glass with PET-MAD, 6 runs (117 atoms): 2,438 to 2,602 s each on 4 vCPUs (AMD EPYC).", "r²SCAN relaxation of the glass in our DFT code, 6 runs (117 atoms): 114 to 294 s each on 16 vCPUs (AMD EPYC, Intel Xeon).", "levels of the glass in our DFT code, once with HSE06 and twice with dielectric-dependent PBE0, 6 runs (117 atoms): 205 to 374 s each on 16 vCPUs (AMD EPYC, Intel Xeon).", "melt and quench of the insulator on the channel with PET-MAD, 10 runs (247 atoms): 552 to 1,464 s each on 16 vCPUs (AMD EPYC, Intel Xeon).", "r²SCAN relaxation of the stack in our DFT code, 10 runs (247 atoms): 171 to 508 s each on 16 vCPUs (AMD EPYC, Intel Xeon)."]}